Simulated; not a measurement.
{"formula": "CoAl3O6", "space_group": "R3", "property": "phonon spectrum", "method": {"name": "harmonic phonons by finite displacements in r²SCAN+U", "program": "The DFT code for the forces and phonopy 4.13 for the interpolation, with our own scripts for the force constants and sums", "known_error": "In our tests of r²SCAN on insulators without moments, the highest optical frequency at Γ, without any longitudinal shift, was typically 1.3% from the measured one (91 crystals) and the entropy at 298 K 1.2% (62), with nine in ten within about 6 and 4%, but one soft polar mode was 30% too low."}, "notes": ["The force constants are from frozen waves at 4 distinct wavevectors, on a superlattice that is at least 9 Å across.", "The LO–TO splitting is from Born charges and ε∞ found by perturbation theory with r²SCAN+U.", "The optical frequencies at Γ are without the shift of the longitudinal modes.", "On a superlattice under 10 Å across the displacements may be off by 5% or more, since it has few of the long waves on which they rest.", "The sums over the modes are given whether or not the crystal survives to each temperature, and leave out anharmonicity and thermal expansion.", "An instability between the calculated wavevectors could be missed, as could a weak one to a uniform strain.", "The Debye temperature is that of a Debye spectrum with the same mean frequency, and can lie far from the usual one, which rests on the sound waves.", "The dispersion's lines are in the reciprocal axes of the conventional cell, and run from Γ up to the wave that doubles the primitive cell. A point with * is interpolated, which is least sure for the lowest branches, and can make a real mode imaginary. At ζ = 0 the longitudinal modes have their shift for that direction. On a superlattice under 10 Å across, a low mode with * can be off by half or more, as one was in our test of HfVGe.", "Wavevectors q are in the reciprocal axes of the conventional cell.", "The remaining notes are on the crystal's structure and ground state.", "In a compound of low-spin Fe, Co or Ni without moments, the gap in r²SCAN+U can be too wide as well as too narrow."], "structure": {"cell": {"a": 4.764, "c": 12.998}, "sites": [["Co", "3a", 0, 0, 0], ["Al", "3a", 0, 0, 0.199], ["Al", "3a", 0, 0, 0.4934], ["Al", "3a", 0, 0, 0.6947], ["O", "9b", 0.0267, 0.6692, 0.7626], ["O", "9b", 0.0315, 0.3612, 0.2616]], "relaxed_in": "r²SCAN+U (U = 2.3 eV on Co)", "starting_structure": "a calculated one, made by putting other elements into a structure from the Materials Project or the Crystallography Open Database and relaxing it with the learned potential PET-OMat"}, "values": {"has_imaginary_modes": false, "highest_frequency_cm-1": 844, "optical_frequencies_at_gamma_cm-1": [312, 371, 371, 378, 378, 393, 413, 413, 429, 445, 445, 491, 491, 527, 552, 558, 558, 590, 590, 595, 635, 654, 654, 688, 732, 732, 750], "highest_longitudinal_frequency_at_gamma_cm-1": 844, "frequencies_at_zone_boundary_cm-1": {"q = (0, 0, 3/2)": [198, 198, 241, 241, 296, 325, 365, 402, 402, 417, 445, 445, 471, 471, 488, 505, 505, 533, 549, 549, 580, 580, 656, 676, 676, 679, 709, 709, 784, 816], "q = (0, 1/2, 1)": [213, 236, 277, 291, 308, 327, 339, 348, 369, 383, 404, 436, 442, 458, 490, 501, 519, 540, 556, 573, 595, 631, 634, 646, 651, 700, 721, 740, 747, 779], "q = (1/2, 0, 1/2)": [215, 226, 234, 245, 296, 315, 364, 388, 390, 414, 418, 448, 450, 459, 469, 508, 518, 530, 541, 566, 579, 614, 630, 634, 658, 669, 737, 745, 779, 804]}, "dispersion_cm-1": {"(ζ, 0, 0)": {"ζ = 0": [0, 0, 0, 312, 371, 376, 378, 380, 393, 413, 414, 429, 445, 456, 491, 502, 527, 552, 558, 560, 590, 595, 635, 642, 654, 688, 731, 732, 750, 844], "ζ = 3/4*": [179, 197, 267, 286, 294, 309, 363, 377, 387, 408, 429, 440, 456, 462, 489, 498, 518, 529, 554, 575, 588, 604, 640, 655, 660, 679, 722, 729, 773, 802], "ζ = 3/2": [213, 236, 277, 291, 308, 327, 339, 348, 369, 383, 404, 436, 442, 458, 490, 501, 519, 540, 556, 573, 595, 631, 634, 646, 651, 700, 721, 740, 747, 779]}, "(ζ, ζ, 0)": {"ζ = 0": [0, 0, 0, 312, 371, 376, 378, 380, 393, 413, 414, 429, 445, 456, 491, 502, 527, 552, 558, 560, 590, 595, 635, 642, 654, 688, 731, 732, 750, 844], "ζ = 1/3*": [231, 242, 247, 258, 284, 314, 345, 366, 386, 402, 423, 440, 456, 466, 477, 496, 519, 538, 552, 567, 578, 619, 626, 644, 653, 683, 731, 749, 769, 784], "ζ = 1/2": [213, 236, 277, 291, 308, 327, 339, 348, 369, 383, 404, 436, 442, 458, 490, 501, 519, 540, 556, 573, 595, 631, 634, 646, 651, 700, 721, 740, 747, 779]}, "(0, 0, ζ)": {"ζ = 0": [0, 0, 0, 314, 371, 371, 378, 378, 400, 413, 413, 445, 445, 476, 491, 491, 531, 558, 558, 570, 590, 590, 635, 654, 654, 685, 732, 732, 750, 823], "ζ = 3/4*": [112, 119, 192, 307, 309, 317, 378, 394, 397, 426, 436, 458, 460, 474, 492, 501, 502, 548, 554, 557, 583, 584, 645, 662, 664, 681, 719, 727, 770, 820], "ζ = 3/2": [198, 198, 241, 241, 296, 325, 365, 402, 402, 417, 445, 445, 471, 471, 488, 505, 505, 533, 549, 549, 580, 580, 656, 676, 676, 679, 709, 709, 784, 816]}}, "density_of_states": {"bin_width_cm-1": 50, "percent_of_modes": [0, 0, 1, 2, 4, 8, 6, 10, 10, 10, 11, 8, 9, 7, 7, 5, 2]}, "mean_frequency_cm-1": 494, "mean_frequency_by_element_cm-1": {"Co": 358, "Al": 432, "O": 548}, "debye_temperature_of_the_mean_frequency_K": 949, "widest_gap_cm-1": 0, "zero_point_energy_meV_per_atom": 92.0, "vibrational_free_energy_meV_per_atom": {"50 K": 92, "100 K": 92, "200 K": 89, "298 K": 81, "600 K": 26, "1000 K": -100}, "vibrational_entropy_J_per_K_mol_atoms": {"50 K": 0.1, "100 K": 1.0, "200 K": 5.2, "298 K": 10.5, "600 K": 24.0, "1000 K": 35.8}, "isochoric_heat_capacity_J_per_K_mol_atoms": {"50 K": 0.4, "100 K": 2.8, "200 K": 10.4, "298 K": 15.8, "600 K": 22.0, "1000 K": 23.8}, "isochoric_specific_heat_at_298_K_J_per_g_K": 0.671, "mean_on_site_force_constant_N_per_m": {"Co": 521, "Al": 332, "O": 307}, "rms_displacement_along_one_axis_at_298_K_Å": {"Co": 0.044, "Al": 0.053, "O": 0.057}, "rms_displacement_along_one_axis_at_0_K_Å": {"Co": 0.031, "Al": 0.041, "O": 0.047}, "rms_displacement_by_axis_at_298_K_Å": {"Co": {"c": 0.045, "perpendicular to c": 0.044}, "Al": {"c": 0.054, "perpendicular to c": 0.053}, "O": {"c": 0.059, "perpendicular to c": 0.056}}}, "ground_state": {"method": "r²SCAN+U", "program": "dft", "energy_above_hull_meV_per_atom": 23, "magnetic_order": "none"}, "notes_on_the_results": {"notes": ["The zone's boundary is listed only where a wave doubles the cell. The softest mode there has 44% of its kinetic energy on Co, 33% on O and 23% on Al, and moves the atoms mostly perpendicular to c.", "The spectrum has no gap wider than 6 cm⁻¹."]}, "run_times": {"this_property": ["r²SCAN+U single point, 21 runs (10 atoms, 6×6×6 k-mesh): 13 to 24 s each on 4 vCPUs (AMD EPYC), summing to 7.0 min.", "r²SCAN+U single point, 72 runs (20 atoms, 108 k-points): 8 to 22 s each on 16 vCPUs (AMD EPYC), summing to 16 min.", "r²SCAN+U DFPT permittivity and Born charges with their ground state (10 atoms, 100 k-points, further k-points of its own for the field's response): 11 s on 16 vCPUs (AMD EPYC).", "phonopy, phonon spectrum and thermal properties from given force constants (10 atoms): 6 s on 4 vCPUs (AMD EPYC).", "phonopy, phonon density of states from given force constants (10 atoms): 4 s on 4 vCPUs (AMD EPYC).", "phonopy, phonon dispersion from given force constants (10 atoms): 1 s on 4 vCPUs (AMD EPYC).", "Together these used 4.8 vCPU-hours."]}}